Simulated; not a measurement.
{"material": "Nb₃Te on 6H-SiC(0001)", "family": "contacts to silicon carbide", "design": {"semiconductor": "6H-SiC", "face": "(0001)", "contact": "Nb3Te"}, "name": "Nb₃Te on 6H-SiC(0001)", "semiconductor": "6H-SiC", "semiconductor_face": "(0001)", "contact": "Nb3Te", "contact_structure": "relaxed from COD 1523365", "contact_space_group": "Pm-3n", "spin": "none, so any magnetic order is left out", "terminating_element": null, "segregated_element": null, "method": "Periodic cells of alternating semiconductor and contact, each with two interfaces and its own orientation of the contact, which takes the strain. The learned potential PET-MAD chose each cell's endings and arrangement. Our DFT code then relaxed all but the semiconductor's middle in r²SCAN (PAW, 480 eV). A barrier joins r²SCAN's Fermi level to the bulk's HSE06 band edges through the electrostatic potential in that middle, with spin–orbit coupling in the valence edge. It is the named face's, and the interface energy is the mean of that face's and the opposite one's. The interface energy is against the bulk semiconductor and the strained contact, whose strain energy is the learned potential's, at the chemical potentials given, which are in the middle of any range that is left free, and against the pure element for any added atoms. That with no reservoir has each cell at the potentials that favour it least, of those that the two crystals allow. A relaxation has settled once its forces are under 0.12 eV/Å and the next step promises under 0.03 eV, or once they are under 0.35 eV/Å and two steps have gained under 0.03 eV.", "check_against_measurements": {"summary": "This method failed its comparison with measurements on such contacts. Against 8 published barriers of cleanly laid or reacted contacts on bare 6H-SiC, it was 0.39 eV off (root mean square), and 0.18 eV too high on average. Seven more, on oxygen-covered 3C-SiC, were 0.71 eV too low. Over all 15, the difference between two contacts was 0.51 eV off, which is worse than the 0.41 eV of predicting none, and had the right sign in only 12 of 23 pairs that differ by 0.2 eV or more. Most compounds, and interface energies, are unchecked. The calculated gaps are 0.11 to 0.14 eV under the measured ones in Hara's thesis (Kyoto University). So these values are this method's, and aren't known to be a real contact's.", "properties": {}}, "notes": ["with one cell, the barrier is that of the arrangement found, and another search could give a different one", "on this polar face the barrier is rough, as the potential's slope in the semiconductor's middle is followed in a straight line to the face", "every interface is clean and at 0 K; the search lets the outer 3 to 4 Å of each crystal mix, which for a reactive metal can take up most or all of the contact, as that may be only 11 Å thick", "the search is short and can miss the lowest arrangement, and the barriers have no image lowering or band bending", "the k-mesh is shifted to leave out the zone's centre, so states at a band's very edge aren't sampled; a negative barrier means that the Fermi level lies in the band, and its size is rough", "VASP supplied the band edges' small steps from the k-mesh to the true extrema, and the spin–orbit shift", "the search could add or remove outer atoms, so the element that meets the contact needn't be the one that usually ends this face"], "electron_barrier_eV": 0.62, "hole_barrier_eV": 2.29, "hse06_band_gap_eV": 2.91, "interface_energy_J_per_m2": 1.81, "interface_energy_with_no_reservoir_J_per_m2": 1.87, "values_are": "means over the cells", "cells_without_a_result": 0, "barrier_standard_error_eV": 0.27, "barrier_standard_error_is": "from the 0.27 eV by which such a contact's cells usually scatter", "chemical_potentials_against_the_elements_eV": {"Si": -0.36, "C": -0.36, "Nb": -0.15, "Te": -0.46}, "cells": [{"contact_face": "(210)", "contact_strains_percent": [4.5, 1.2], "area_angstrom2": 65.6, "formula": "C73Nb36Si73Te11", "electron_barrier_eV": 0.62, "hole_barrier_eV": 2.29, "interface_energy_J_per_m2": 1.81, "rough_electron_barrier_at_the_opposite_face_eV": 0.89, "k_mesh": [6, 2, 1], "largest_force_eV_per_angstrom": 0.088, "relaxation_settled": true, "thickest_mixed_layer_angstrom": 1.3, "contact_atoms": 47, "contact_atoms_over_3.6_angstrom_from_the_semiconductors": 26, "structure_from_the_learned_potential": {"lattice_angstrom": [[0.0, 5.329, 0.0], [-12.307, 0.0, 0.0], [2.408, 1.934, 36.856]], "species": ["Nb", "Nb", "Nb", "Nb", "Te", "Nb", "Te", "C", "Te", "Nb", "Nb", "Nb", "Nb", "Nb", "Nb", "C", "C", "C", "C", "C", "C", "C", "C", "Si", "Si", "Si", "Si", "Si", "Si", "Si", "Si", "C", "C", "C", "C", "C", "C", "C", "C", "Si", "Si", "Si", "Si", "Si", "Si", "Si", "Si", "C", "C", "C", "C", "C", "C", "C", "C", "Si", "Si", "Si", "Si", "Si", "Si", "Si", "Si", "C", "C", "C", "C", "C", "C", "C", "C", "Si", "Si", "Si", "Si", "Si", "Si", "Si", "Si", "C", "C", "C", "C", "C", "C", "C", "C", "Si", "Si", "Si", "Si", "Si", "Si", "Si", "Si", "C", "C", "C", "C", "C", "C", "C", "C", "Si", "Si", "Si", "Si", "Si", "Si", "Si", "Si", "C", "C", "C", "C", "C", "C", "C", "C", "Si", "Si", "Si", "Si", "Si", "Si", "Si", "Si", "C", "C", "C", "C", "C", "C", "C", "C", "Si", "Si", "Si", "Si", "Si", "Si", "Si", "Si", "C", "C", "C", "C", "C", "C", "C", "C", "Si", "Si", "Si", "Si", "Si", "Si", "Si", "Si", "Nb", "Nb", "Nb", "Nb", "Nb", "Si", "Te", "Nb", "Te", "Nb", "Nb", "Nb", "Te", "Nb", "Nb", "Nb", "Te", "Nb", "Nb", "Te", "Nb", "Nb", "Nb", "Nb", "Te", "Nb", "Nb", "Te", "Nb", "Nb", "Nb", "Nb", "Te", "Nb"], "cartesian_positions_angstrom": [[-9.29, 3.63, -14.959], [-0.492, 1.907, -14.8], [-9.454, 0.917, -14.876], [-6.582, 2.298, -14.742], [-3.619, 2.06, -14.792], [-1.965, 4.473, -14.389], [-6.987, 4.985, -13.649], [-1.408, 0.85, -13.232], [-10.788, 2.572, -12.888], [-4.488, 2.868, -12.25], [-7.866, 2.594, -12.177], [-9.354, 5.263, -12.023], [-1.454, 2.639, -12.011], [-3.02, 0.088, -12.002], [-12.284, 5.294, -11.94], [-6.158, 3.486, -10.514], [-4.575, 0.949, -10.464], [-7.766, 0.913, -10.446], [-3.06, 3.596, -10.425], [-9.18, 3.562, -10.364], [-1.51, 0.898, -10.336], [-0.06, 3.568, -10.304], [-10.77, 0.787, -10.291], [-4.675, 4.474, -9.858], [-6.162, 1.742, -9.849], [-7.639, 4.455, -9.814], [-3.089, 1.82, -9.74], [-9.262, 1.778, -9.736], [-12.259, 1.78, -9.712], [-10.76, 4.367, -9.687], [-1.552, 4.456, -9.663], [-4.626, 4.451, -7.936], [-6.158, 1.77, -7.927], [-7.67, 4.449, -7.904], [-3.074, 1.793, -7.867], [-9.236, 1.774, -7.855], [-12.302, 1.77, -7.836], [-10.764, 4.407, -7.818], [-1.557, 4.447, -7.814], [-4.633, 2.675, -7.27], [-7.683, 2.668, -7.262], [-6.152, 0.009, -7.259], [-9.215, 5.319, -7.236], [-3.102, 0.009, -7.235], [-1.539, 2.661, -7.208], [-12.302, 5.321, -7.204], [-10.762, 2.646, -7.19], [-9.224, -0.004, -5.346], [-10.768, 2.655, -5.319], [-6.152, 5.333, -5.362], [-7.688, 2.667, -5.362], [-3.09, 5.332, -5.349], [-4.622, 2.672, -5.369], [0.0, -0.004, -5.329], [-1.541, 2.662, -5.332], [-10.763, 4.437, -4.711], [-0.002, 1.773, -4.705], [-7.686, 4.44, -4.723], [-9.221, 1.773, -4.716], [-4.623, 4.443, -4.721], [-6.154, 1.779, -4.726], [-1.545, 4.443, -4.714], [-3.087, 1.78, -4.719], [-10.768, 4.441, -2.831], [0.0, 1.776, -2.831], [-7.692, 4.441, -2.831], [-9.23, 1.776, -2.831], [-4.615, 4.441, -2.831], [-6.153, 1.776, -2.831], [-1.538, 4.441, -2.831], [-3.077, 1.776, -2.831], [0.0, 3.553, -2.204], [-1.538, 0.888, -2.204], [-9.23, 3.553, -2.204], [-10.768, 0.888, -2.204], [-6.153, 3.553, -2.204], [-7.692, 0.888, -2.204], [-3.077, 3.553, -2.204], [-4.615, 0.888, -2.204], [0.0, 3.553, -0.317], [-1.538, 0.888, -0.317], [-9.23, 3.553, -0.317], [-10.768, 0.888, -0.317], [-6.153, 3.553, -0.317], [-7.692, 0.888, -0.317], [-3.077, 3.553, -0.317], [-4.615, 0.888, -0.317], [-9.23, 0.0, 0.314], [-10.768, 2.664, 0.314], [-6.153, 5.329, 0.314], [-7.692, 2.664, 0.314], [-3.077, 5.329, 0.314], [-4.615, 2.664, 0.314], [0.0, 0.0, 0.314], [-1.538, 2.664, 0.314], [-9.23, 0.0, 2.206], [-10.768, 2.664, 2.206], [-6.153, 5.329, 2.206], [-7.692, 2.664, 2.206], [-3.077, 5.329, 2.206], [-4.615, 2.664, 2.206], [0.0, 0.0, 2.206], [-1.538, 2.664, 2.206], [0.0, 3.553, 2.831], [-1.538, 0.888, 2.831], [-9.23, 3.553, 2.831], [-10.768, 0.888, 2.831], [-6.153, 3.553, 2.831], [-7.692, 0.888, 2.831], [-3.077, 3.553, 2.831], [-4.615, 0.888, 2.831], [-0.003, 3.551, 4.727], [-1.54, 0.888, 4.736], [-9.232, 3.558, 4.717], [-10.772, 0.888, 4.723], [-6.148, 3.554, 4.722], [-7.688, 0.895, 4.72], [-3.076, 3.55, 4.732], [-4.611, 0.885, 4.732], [-10.773, 4.439, 5.34], [-0.001, 1.776, 5.35], [-7.688, 4.446, 5.327], [-9.232, 1.782, 5.326], [-4.613, 4.435, 5.355], [-6.145, 1.78, 5.342], [-1.54, 4.439, 5.352], [-3.08, 1.777, 5.36], [-9.23, 1.785, 7.211], [-7.686, 4.448, 7.214], [-10.771, 4.436, 7.24], [-6.142, 1.784, 7.241], [-12.304, 1.775, 7.258], [-1.542, 4.438, 7.259], [-4.615, 4.43, 7.268], [-3.086, 1.78, 7.276], [-9.228, 0.014, 7.811], [-7.69, 2.664, 7.821], [-6.152, 0.014, 7.846], [-12.306, 5.325, 7.867], [-10.752, 2.658, 7.871], [-1.54, 2.66, 7.878], [-3.081, 5.329, 7.874], [-4.628, 2.66, 7.927], [-9.217, 0.022, 9.695], [-7.701, 2.669, 9.702], [-6.172, 0.029, 9.751], [-0.004, 5.32, 9.774], [-10.735, 2.648, 9.778], [-1.548, 2.658, 9.798], [-3.102, 5.333, 9.787], [-4.654, 2.657, 9.884], [-7.706, 4.438, 10.21], [-10.717, 4.449, 10.315], [-12.289, 1.788, 10.375], [-1.568, 4.435, 10.385], [-4.653, 4.482, 10.406], [-9.159, 1.74, 10.444], [-3.071, 1.762, 10.445], [-6.266, 1.772, 10.513], [-12.232, 5.219, 12.24], [-10.688, 2.745, 12.303], [-4.597, 2.764, 12.427], [-1.504, 2.636, 12.502], [-2.733, 0.079, 12.712], [-5.334, 0.024, 12.688], [-8.316, 4.202, 12.755], [-7.344, 1.552, 13.21], [-11.95, 1.502, 14.337], [-4.668, 1.377, 14.752], [-6.347, 4.059, 14.815], [-0.274, 4.16, 14.911], [-3.279, 3.945, 15.06], [-9.55, 0.075, 15.095], [-9.517, 2.736, 15.183], [-2.147, 1.336, 15.712], [-7.123, 1.412, 16.18], [-12.024, 1.378, 17.028], [-7.678, 4.086, 17.3], [-10.777, 4.05, 17.429], [-4.598, 0.087, 17.359], [-4.621, 2.751, 17.393], [-1.527, 4.06, 17.387], [-9.501, 1.385, 17.968], [-2.207, 1.411, 18.614], [-7.033, 1.44, 19.094], [-2.847, 4.092, 19.735], [-5.849, 4.101, 19.647], [-12.073, -0.011, 19.721], [-12.018, 2.666, 19.767], [-8.877, 4.039, 19.682], [-4.601, 1.46, 20.302], [-9.446, 1.354, 20.848], [-2.142, 1.344, 21.544]]}, "structure_relaxed_in_r2scan": {"lattice_angstrom": [[0.0, 5.329, 0.0], [-12.307, 0.0, 0.0], [2.43, 1.92, 36.85]], "species": ["Nb", "Nb", "Nb", "Nb", "Te", "Nb", "Te", "C", "Te", "Nb", "Nb", "Nb", "Nb", "Nb", "Nb", "C", "C", "C", "C", "C", "C", "C", "C", "Si", "Si", "Si", "Si", "Si", "Si", "Si", "Si", "C", "C", "C", "C", "C", "C", "C", "C", "Si", "Si", "Si", "Si", "Si", "Si", "Si", "Si", "C", "C", "C", "C", "C", "C", "C", "C", "Si", "Si", "Si", "Si", "Si", "Si", "Si", "Si", "C", "C", "C", "C", "C", "C", "C", "C", "Si", "Si", "Si", "Si", "Si", "Si", "Si", "Si", "C", "C", "C", "C", "C", "C", "C", "C", "Si", "Si", "Si", "Si", "Si", "Si", "Si", "Si", "C", "C", "C", "C", "C", "C", "C", "C", "Si", "Si", "Si", "Si", "Si", "Si", "Si", "Si", "C", "C", "C", "C", "C", "C", "C", "C", "Si", "Si", "Si", "Si", "Si", "Si", "Si", "Si", "C", "C", "C", "C", "C", "C", "C", "C", "Si", "Si", "Si", "Si", "Si", "Si", "Si", "Si", "C", "C", "C", "C", "C", "C", "C", "C", "Si", "Si", "Si", "Si", "Si", "Si", "Si", "Si", "Nb", "Nb", "Nb", "Nb", "Nb", "Si", "Te", "Nb", "Te", "Nb", "Nb", "Nb", "Te", "Nb", "Nb", "Nb", "Te", "Nb", "Nb", "Te", "Nb", "Nb", "Nb", "Nb", "Te", "Nb", "Nb", "Te", "Nb", "Nb", "Nb", "Nb", "Te", "Nb"], "cartesian_positions_angstrom": [[-9.286, 3.621, -14.918], [-0.527, 2.011, -14.767], [-9.4, 0.883, -14.849], [-6.581, 2.226, -14.711], [-3.611, 2.065, -14.756], [-1.983, 4.494, -14.362], [-6.888, 4.917, -13.608], [-1.398, 0.862, -13.206], [-10.759, 2.541, -12.863], [-4.503, 2.937, -12.237], [-7.845, 2.608, -12.145], [-9.353, 5.267, -12.016], [-1.48, 2.638, -11.97], [-3.033, 0.073, -11.967], [-12.276, 5.307, -11.944], [-6.161, 3.493, -10.495], [-4.578, 0.947, -10.434], [-7.756, 0.913, -10.44], [-3.062, 3.588, -10.422], [-9.179, 3.561, -10.375], [-1.531, 0.9, -10.335], [-0.058, 3.578, -10.318], [-10.766, 0.789, -10.304], [-4.68, 4.477, -9.856], [-6.162, 1.75, -9.841], [-7.646, 4.459, -9.812], [-3.103, 1.819, -9.728], [-9.254, 1.771, -9.75], [-12.261, 1.779, -9.741], [-10.757, 4.373, -9.7], [-1.549, 4.458, -9.675], [-4.625, 4.446, -7.926], [-6.158, 1.767, -7.914], [-7.672, 4.447, -7.899], [-3.074, 1.793, -7.856], [-9.238, 1.777, -7.86], [-12.302, 1.773, -7.853], [-10.764, 4.408, -7.826], [-1.556, 4.45, -7.82], [-4.634, 2.674, -7.266], [-7.684, 2.665, -7.265], [-6.153, 0.007, -7.259], [-9.217, 5.321, -7.246], [-3.101, 0.007, -7.239], [-1.537, 2.663, -7.218], [-12.301, 5.325, -7.219], [-10.763, 2.649, -7.202], [-9.224, -0.004, -5.349], [-10.768, 2.656, -5.322], [-6.151, 5.332, -5.356], [-7.69, 2.666, -5.359], [-3.088, 5.332, -5.346], [-4.621, 2.671, -5.36], [0.0, -0.002, -5.334], [-1.538, 2.662, -5.334], [-10.764, 4.438, -4.716], [0.0, 1.773, -4.708], [-7.687, 4.44, -4.725], [-9.223, 1.772, -4.719], [-4.622, 4.443, -4.721], [-6.155, 1.778, -4.727], [-1.543, 4.442, -4.718], [-3.085, 1.779, -4.722], [-10.768, 4.441, -2.831], [0.0, 1.776, -2.831], [-7.692, 4.441, -2.831], [-9.23, 1.776, -2.831], [-4.615, 4.441, -2.831], [-6.153, 1.776, -2.831], [-1.538, 4.441, -2.831], [-3.077, 1.776, -2.831], [0.0, 3.553, -2.204], [-1.538, 0.888, -2.204], [-9.23, 3.553, -2.204], [-10.768, 0.888, -2.204], [-6.153, 3.553, -2.204], [-7.692, 0.888, -2.204], [-3.077, 3.553, -2.204], [-4.615, 0.888, -2.204], [0.0, 3.553, -0.317], [-1.538, 0.888, -0.317], [-9.23, 3.553, -0.317], [-10.768, 0.888, -0.317], [-6.153, 3.553, -0.317], [-7.692, 0.888, -0.317], [-3.077, 3.553, -0.317], [-4.615, 0.888, -0.317], [-9.23, 0.0, 0.314], [-10.768, 2.664, 0.314], [-6.153, 5.329, 0.314], [-7.692, 2.664, 0.314], [-3.077, 5.329, 0.314], [-4.615, 2.664, 0.314], [0.0, 0.0, 0.314], [-1.538, 2.664, 0.314], [-9.23, 0.0, 2.206], [-10.768, 2.664, 2.206], [-6.153, 5.329, 2.206], [-7.692, 2.664, 2.206], [-3.077, 5.329, 2.206], [-4.615, 2.664, 2.206], [0.0, 0.0, 2.206], [-1.538, 2.664, 2.206], [0.0, 3.553, 2.831], [-1.538, 0.888, 2.831], [-9.23, 3.553, 2.831], [-10.768, 0.888, 2.831], [-6.153, 3.553, 2.831], [-7.692, 0.888, 2.831], [-3.077, 3.553, 2.831], [-4.615, 0.888, 2.831], [-0.006, 3.552, 4.724], [-1.544, 0.892, 4.73], [-9.237, 3.557, 4.714], [-10.776, 0.888, 4.72], [-6.155, 3.554, 4.715], [-7.694, 0.894, 4.716], [-3.08, 3.554, 4.724], [-4.618, 0.886, 4.724], [-10.777, 4.44, 5.345], [-0.003, 1.778, 5.354], [-7.695, 4.445, 5.328], [-9.238, 1.781, 5.331], [-4.62, 4.435, 5.35], [-6.152, 1.781, 5.342], [-1.543, 4.444, 5.35], [-3.087, 1.78, 5.354], [-9.239, 1.782, 7.21], [-7.696, 4.447, 7.206], [-10.78, 4.439, 7.242], [-6.155, 1.784, 7.233], [-12.309, 1.779, 7.257], [-1.546, 4.445, 7.246], [-4.624, 4.431, 7.25], [-3.097, 1.783, 7.253], [-9.233, 0.012, 7.824], [-7.703, 2.666, 7.831], [-6.162, 0.01, 7.844], [-12.316, 5.33, 7.883], [-10.758, 2.661, 7.881], [-1.553, 2.666, 7.866], [-3.091, 5.334, 7.863], [-4.635, 2.659, 7.919], [-9.216, 0.012, 9.703], [-7.72, 2.666, 9.699], [-6.18, 0.016, 9.736], [-0.022, 5.335, 9.786], [-10.744, 2.66, 9.788], [-1.568, 2.666, 9.751], [-3.12, 5.335, 9.749], [-4.658, 2.655, 9.869], [-7.706, 4.426, 10.235], [-10.72, 4.461, 10.333], [-12.319, 1.822, 10.408], [-1.613, 4.428, 10.407], [-4.655, 4.482, 10.401], [-9.167, 1.73, 10.476], [-3.064, 1.758, 10.464], [-6.286, 1.752, 10.507], [-12.277, 5.224, 12.215], [-10.726, 2.771, 12.327], [-4.652, 2.747, 12.421], [-1.537, 2.661, 12.608], [-2.681, 0.147, 12.793], [-5.269, 0.004, 12.719], [-8.304, 4.177, 12.796], [-7.307, 1.528, 13.192], [-11.871, 1.429, 14.368], [-4.646, 1.409, 14.772], [-6.312, 4.024, 14.826], [-0.215, 4.092, 14.952], [-3.233, 3.931, 15.102], [-9.47, 0.051, 15.138], [-9.452, 2.735, 15.177], [-2.119, 1.332, 15.718], [-7.088, 1.405, 16.226], [-11.984, 1.354, 17.043], [-7.654, 4.079, 17.337], [-10.745, 4.025, 17.46], [-4.556, 0.074, 17.383], [-4.585, 2.721, 17.418], [-1.497, 4.035, 17.423], [-9.462, 1.369, 18.04], [-2.172, 1.388, 18.623], [-6.985, 1.43, 19.119], [-2.789, 4.067, 19.766], [-5.799, 4.091, 19.66], [-12.017, -0.001, 19.736], [-11.974, 2.674, 19.789], [-8.805, 4.065, 19.713], [-4.563, 1.434, 20.343], [-9.409, 1.381, 20.896], [-2.096, 1.335, 21.535]]}}], "notes_on_the_results": {"notes": ["the search could add or remove atoms at the chemical potentials given, as if from a reservoir, and the interface energy includes what that gained; had the two crystals been their only source, with pure elements left over, the same cells would give 1.87 J/m², or less if those elements reacted in turn"]}, "run_times": ["structure search with the learned potential PET-MAD (193 atoms): 963 s on 16 vCPUs (AMD EPYC).", "r²SCAN relaxation in our DFT code (193 atoms): 532 s on 16 vCPUs (Intel Xeon).", "r²SCAN single point in our DFT code (193 atoms): 896 s on 16 vCPUs (Intel Xeon)."]}